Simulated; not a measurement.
{"formula": "InSbS3", "space_group": "Pnma", "property": "point defect", "of": {"defect": "S vacancy", "site": ["S", "4c", 0.001, 0.25, 0.8833]}, "method": {"name": "r²SCAN+rVV10 supercell at one k-point, searched from several starting structures in PBEsol, corrected for its size, and set against HSE06's band edges, with the energies of the states that are stable or nearly so from a larger supercell of 120 atoms", "program": "VASP 6.6.1, with our DFT code for the band edges and the permittivity, and pydefect 0.10.1 for the correction", "known_error": "Seven anion vacancies' levels were 0.6 eV from measured ones on average; formation energies were 0.5 eV off for Schottky and Frenkel pairs, nearly all in halides, and a like calculation of neutral oxygen vacancies was 0.8 eV off; those tests had no larger supercell."}, "notes": ["Only the nearest neighbours are listed, so longer bonds may be left out. An element's sites are numbered in the order in which the structure lists them.", "The remaining notes are on the crystal's structure and ground state.", "The gap in r²SCAN+rVV10 is typically 20 to 30% too narrow, by our tests."], "caution": "Some of these results are doubtful; see the notes after them.", "structure": {"cell": {"a": 9.325, "b": 3.824, "c": 13.277}, "sites": [["In", "4c", 0.1526, 0.25, 0.0438], ["Sb", "4c", 0.0268, 0.25, 0.6505], ["S", "4c", 0.001, 0.25, 0.8833], ["S", "4c", 0.1587, 0.25, 0.484], ["S", "4c", 0.3094, 0.25, 0.2082]], "relaxed_in": "r²SCAN+rVV10", "starting_structure": "a calculated one from the Materials Project"}, "values": {"host_band_gap_eV": 2.14, "stable_charges": [2, 0], "further_charges_may_be_stable": true, "transition_levels": [{"charges": "+2/0", "above_valence_band_eV": 1.63, "below_conduction_band_eV": 0.51}], "formation_energy_with_fermi_level_at_valence_band_top_eV": {"+2": -1.33, "0": 1.92, "-1": 4.26, "-2": 6.27}, "formation_energy_with_fermi_level_in_mid_gap_eV": 0.8, "growth_for_these_energies": {"favours_the_defect": "most", "chemical_potentials_from_elements_at_0_K_eV": {"S": -0.57}, "in_equilibrium_with": ["elemental Sb", "solid In₂S₃ from the Materials Project"]}, "opposite_growth": {"chemical_potentials_from_elements_at_0_K_eV": {"S": 0.0}, "in_equilibrium_with": ["elemental S"], "adds_to_formation_energy_eV": 0.57}}, "ground_state": {"method": "r²SCAN+rVV10", "program": "our DFT code", "energy_above_hull_meV_per_atom": 0, "magnetic_order": "none"}, "notes_on_the_results": {"notes": ["Charges from +2 to −2 were calculated, in a supercell of 60 atoms whose images lie 10.1 Å apart. There, at one mean-value k-point, away from Γ, VASP relaxed 35 defect structures with PBEsol, and then, with r²SCAN+rVV10, the best at each charge that the defect held. A relaxation stops, often at its first step in the second functional, once it is predicted to gain under 4 meV more in the first or 8 meV in the second, and that gain is counted. One that runs out of steps may have up to 50 meV left. The size correction (after Kumagai and Oba) uses a static permittivity of 16 to 37 by axis. Each of three sites of S had its own search through the charges. The numbers here are for the site S1, on which the defect costs least in r²SCAN+rVV10, to within 0.1 eV, in mid-gap.", "Aligned by the mean electrostatic potential, HSE06's valence-band top lies 0.30 eV below r²SCAN+rVV10's, and its conduction-band bottom 0.21 eV above r²SCAN+rVV10's, whose gap is 1.62 eV with the supercell's settings. These values leave out spin–orbit coupling, which narrows the ground state's gap by 0.03 eV. Unless it is said below, a deep level stays put while those edges move, so its depth changes by that edge's shift.", "With r²SCAN+rVV10, VASP also relaxed the states that are stable or nearly so in a larger supercell, of 120 atoms whose images lie 14.8 Å apart, and corrected them likewise. That changed their energies by −0.04 eV at +2, −0.03 eV at +1, −0.03 eV at +1 with the electron trapped, −0.07 eV at 0, −0.12 eV at −1 and −0.11 eV at −2. The results include those changes, while the structures, the relaxation that follows a capture and any other state's energy are the first cell's. Counting from the valence-band top, the first cell alone gave (+2/0) at 1.64 eV.", "The level (+2/0) takes more than one electron at once (negative U), and there the charge +1 lies 0.15 eV higher with its electron self-trapped (and its self-interaction taken out).", "At a charge of +2, its 3 nearest In (at first 2.57 Å away) move about 0.3 Å outwards, and its nearest Sb (at first 3.10 Å away) moves about 0.15 Å outwards. At a charge of 0, its 3 nearest In (at first 2.57 Å away) move by up to 0.2 Å outwards and 0.6 Å inwards, and its nearest Sb (at first 3.10 Å away) moves about 0.25 Å outwards.", "At a charge of −2 it or the atoms near it can rearrange, but the best such structure that was found misses being stable by 0.08 eV where it comes nearest: one In atom nearby moves 1.4 Å towards the site, and then has 3 S at 2.65 to 2.75 Å and 1 In at 3.04 Å.", "The following capture's numbers are only for information, and aren't settled, since one of its two states is never stable. At a charge of +1 the defect can capture a hole from the valence-band top, which frees 1.77 eV. The atoms then move, by 6.1 amu^½ Å in mass-weighted distance, and give 0.80 eV to phonons, so the emission peaks at 0.97 eV. Of that relaxation, 0.15 eV is the correction for the cell's size, mostly for the ions' polarisation beyond it. The motion and its forces are only those within the cell. By the forces that set off that motion, the phonons' mean energy is 20 meV, and so the Huang–Rhys factor is 40. That makes the band 0.30 eV wide at half its height in the cold, and 0.49 eV at 300 K. The two states' parabolas cross 0.29 eV up, which is the classical barrier to capture without light. Any error in HSE06's gap passes into these energies. This capture is at the level (+2/+1), 1.77 eV above the valence-band top and 0.36 eV below the conduction-band bottom. That isn't among the levels above, since the state at a charge of +1 misses being stable by 0.15 eV where it comes nearest. In that state the electron traps itself. 38% of its orbital is on one In, with 39% in all on four S nearby. The In's 5 bonds to S, of 2.53 to 2.63 Å, lengthen by between 0.10 and 0.16 Å. The In moves 0.41 Å relative to those neighbours.", "The levels on the other sites are only for information, and are from r²SCAN+rVV10's energies in the first supercell, counted from HSE06's valence-band top. On S2 it costs 0.08 eV more in mid-gap, and has (+2/0) at 1.52 eV. On S3 it costs 0.24 eV more in mid-gap, and has (+2/0) at 1.24 eV; (0/−2) at 1.77 eV. Another site is within 0.1 eV of the cheapest somewhere in the gap, and its donor, acceptor and deepest levels may differ from the reported site's by over 0.25 eV, so the real crystal may have both sites' levels.", "A separate search, for the crystal's doping limits, found this defect lower in the first supercell, with a formation energy at the valence-band top of 3.25 eV at a charge of −1 and 4.95 eV at −2, though perhaps on another site. So a stable charge or a level may be missing or wrong here.", "With the Fermi level at the valence-band top, the formation energy is 0.44 eV at a charge of +1. By these runs that charge is never stable.", "With the Fermi level less than 0.67 eV above the valence-band top its energy is below zero, so it would form until it had pushed the Fermi level back.", "The remaining notes are on the crystal's structure and ground state.", "Learned potentials relaxed some other structures of this formula and put them higher, and DFT didn't calculate them, so one may still be lower."]}, "run_times": {"this_property": ["Our DFT code, r²SCAN single point, 2 runs (20 atoms): 11 s (20 k-points) and 27 s (84 k-points) on 4 vCPUs (AMD EPYC).", "Our DFT code, r²SCAN single point with band energies, 2 runs (20 atoms, 20 k-points): 8 s (bands at 24 k-points) and 14 s (bands at 67 k-points) on 16 vCPUs (AMD EPYC).", "Our DFT code, r²SCAN single point with band energies (20 atoms, 48 k-points, bands at 4 k-points): 20 s on 4 vCPUs (AMD EPYC).", "Our DFT code, HSE06 single point with band energies (20 atoms, 24 k-points, bands at 7 k-points): 4.7 min on 16 vCPUs (AMD EPYC).", "Our DFT code, r²SCAN DFPT Γ-point phonons, permittivity and Born charges with their ground state (20 atoms, 36 k-points, further k-points of its own for the field's response): 95 s on 16 vCPUs (AMD EPYC).", "pydefect, finite-size charge corrections, 50 runs: 2 to 9 s each on 4 vCPUs, summing to 2.5 min.", "Its runs, timed or not, include those on the perfect crystal, and any on an element, but not those behind its hull of competing phases."]}}